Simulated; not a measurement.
{"formula": "Nb2V2Mo3", "space_group": "C2/m", "property": "electric field gradients and quadrupole couplings", "method": {"name": "r²SCAN", "program": "dft", "known_error": "In our tests on 74 crystals, 83 quadrupole couplings of various elements lay typically 10% from the measured ones, and within 25% four times in five, though small ones can be far off."}, "notes": ["The gradients are for atoms at rest. Vzz is the tensor's principal value of largest size. A coupling is the size of eQVzz/h, for the isotope's tabulated quadrupole moment Q (Stone, IAEA, INDC(NDS)-0833, 2021). A site's number counts its element's sites in the structure's order."], "caution": "Some of these results are doubtful; see the notes after them.", "values": {"sites": {"Nb": {"Vzz_1e21_V_per_m2": -2.91, "asymmetry": 0.34, "Vzz_axis": "along its bonds to Mo and V", "isotope": "93Nb", "quadrupole_coupling_size_MHz": 22.5, "highest_NQR_line_MHz": 3.72}, "V": {"Vzz_1e21_V_per_m2": 0.73, "asymmetry": 0.66, "isotope": "51V", "quadrupole_coupling_size_MHz": 0.918, "highest_NQR_line_MHz": 0.188}, "Mo1": {"Vzz_1e21_V_per_m2": -2.21, "asymmetry": 0.14, "isotope": "95Mo", "quadrupole_coupling_size_MHz": 1.18, "highest_NQR_line_MHz": 0.352}, "Mo2": {"Vzz_1e21_V_per_m2": 1.92, "asymmetry": 0.83, "isotope": "95Mo", "quadrupole_coupling_size_MHz": 1.02, "highest_NQR_line_MHz": 0.278}}}, "structure": {"cell": {"a": 18.007, "b": 4.361, "c": 2.785, "beta": 95.2}, "sites": [["Nb", "4i", 0.29, 0, 0.8512], ["V", "4i", 0.4345, 0, 0.2939], ["Mo", "2a", 0, 0, 0], ["Mo", "4i", 0.1376, 0, 0.4201]], "relaxed_in": "r²SCAN", "starting_structure": "a calculated one from the Alexandria database"}, "ground_state": {"method": "r²SCAN", "program": "dft", "energy_above_hull_meV_per_atom": 54, "magnetic_order": "none"}, "notes_on_the_results": {"notes": ["By Löwdin's projections, Nb's d orbitals hold 4.40 electrons, and dxy + dx²−y² − (dxz + dyz)/2 − dz² is +0.06, with z along the axis of Vzz. These counts move charge from anions to cations, so they compare only between sites with like neighbours, and to about 0.03 electron. A positive imbalance makes Vzz more positive, but uneven p orbitals, which aren't counted, often outweigh it.", "At V, Mo1 and Mo2, a coarser mesh of k-points may change the gradient by up to a quarter, or by 0.04 × 10²¹ V/m² where it is small.", "Where the asymmetry is near 1, Vzz's sign and axis say little."]}, "run_times": {"this_property": ["r²SCAN single point with electric field gradients, 2 runs (7 atoms): 17 s (1,800 k-points) and 32 s (3,750 k-points) on 16 vCPUs (AMD EPYC).", "r²SCAN single point (7 atoms, 810 k-points): 42 s on 4 vCPUs (AMD EPYC).", "Together these used 16 vCPU-minutes."]}}